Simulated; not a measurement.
{"formula": "SrMn(CO3)2", "space_group": "R-3", "property": "effective masses", "method": {"name": "r²SCAN+U without spin–orbit coupling or phonons, as the bare bands' conductivity masses, averaged over each edge's carriers at 300 K", "program": "The DFT code and BoltzTraP2 26.3.1"}, "notes": ["A carrier's mass is the harmonic mean over directions.", "The distance to the next band is the least at one k-point, among the states within 0.1 eV of the edge.", "The masses are averaged over magnetic domains.", "The moments are held in their order, which a real crystal may have lost at 300 K. Another order, even of nearly the same energy, can halve or double a heavy mass.", "Values are capped at 50 mₑ. A heavier mass is only rough, and the interpolation's noise can make it far too light.", "These masses can depend strongly on the U, and with the same U two codes differed by a quarter in one of our tests. Real carriers in such a crystal may hop as small polarons, which are left out.", "The remaining notes are on the crystal's structure and ground state.", "In our tests on oxides of divalent Mn or Ni, the gap in r²SCAN with a U was mostly too narrow, by up to 1.8 eV.", "r²SCAN+U can choose the wrong magnetic order, or give one to a crystal that really has none."], "caution": "Some of these results are doubtful; see the notes after them.", "values": {"electron_mass_mₑ": 1.4, "electron_masses_by_direction_mₑ": {"in the ab plane": 1.2, "along c": 2.4}, "electron_density_of_states_mass_mₑ": 1.5, "effective_density_of_conduction_states_at_300_K_per_cm3": 4.4e+19, "distance_to_the_next_conduction_band_of_its_spin_eV": 0.34, "hole_mass_mₑ": 16, "hole_masses_by_direction_mₑ": {"in the ab plane": 11, "along c": "over 50"}, "hole_density_of_states_mass_mₑ": 19, "effective_density_of_valence_states_at_300_K_per_cm3": 2e+21, "distance_to_the_next_valence_band_of_its_spin_eV": 0.0}, "structure": {"cell": {"a": 4.991, "c": 16.884}, "sites": [["Sr", "3a", 0, 0, 0], ["Mn", "3b", 0, 0, 0.5], ["C", "6c", 0, 0, 0.2423], ["O", "18f", 0.0448, 0.2771, 0.2436]], "relaxed_in": "r²SCAN+U (U = 1.7 eV on Mn)", "starting_structure": "a calculated one from the Alexandria database"}, "ground_state": {"method": "r²SCAN+U", "program": "dft", "energy_above_hull_meV_per_atom": 19, "magnetic_order": "antiferromagnetic"}, "notes_on_the_results": {"notes": ["Holes: 10.9 mₑ in the ab plane and 130 along c, with a harmonic mean of 15.8. Their density-of-states mass, with all bands and valleys, is 18.8 mₑ. At the edge's own wavevector, the next band of its spin lies 0.10 eV lower. Among the states within 0.1 eV of the edge, that vertical distance falls to zero.", "The magnetic cell is twice as large as the crystal's primitive cell. That folds the bands, so the next band can be the same one, brought from another wavevector."], "on_the_method": {"known_error": "We have no test on magnets or on bands as narrow as its holes', whose masses depend strongly on the functional and the U, and whose real carriers often hop as small polarons."}}, "run_times": {"this_property": ["r²SCAN+U single point with band energies, 6 runs (20 atoms, 200 k-points, spin-polarised): from 20 s (bands at 1 k-point) to 59 s (bands at 299 k-points) on 16 vCPUs (AMD EPYC), summing to 4.0 min.", "BoltzTraP2, band interpolation and Boltzmann transport (20 atoms, 8 bands, 465 irreducible k-points): 12 s on 4 vCPUs (AMD EPYC).", "Together these used 64 vCPU-minutes."]}}